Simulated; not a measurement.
{"formula": "SrRu2Ge2B", "space_group": "P4/mmm", "property": "plasma frequency and Fermi velocity", "method": {"name": "r²SCAN", "program": "The DFT code and BoltzTraP2 26.3.1", "known_error": "In our tests on 28 metals, its plasma frequencies missed the measured ones by 13% in the median and were mostly too high, most of all in the magnets Fe and FeSn, at 1.7 and 2.6 times the measured."}, "notes": ["BoltzTraP2 interpolated the bands from 1230 irreducible k-points. The sums over the Fermi surface are at 300 K, without spin–orbit coupling. The plasma frequency is Drude's, unscreened. All electrons are taken to have one mean free path λ, which isn't calculated. Correlations that make electrons heavier are left out."], "values": {"plasma_frequency_eV": 3.67, "rms_fermi_velocity_1e5_m_per_s": 4.84, "resistivity_times_mean_free_path_1e-16_ohm_m2": 19.3, "lowest_plasma_frequency_eV": 3.6, "highest_plasma_frequency_eV": 3.8, "resistivity_times_mean_free_path_along_best_axis_1e-16_ohm_m2": 18.4, "resistivity_times_mean_free_path_along_worst_axis_1e-16_ohm_m2": 19.8}, "structure": {"cell": {"a": 4.179, "c": 5.68}, "sites": [["Sr", "1a", 0, 0, 0], ["Ru", "2e", 0, 0.5, 0.5], ["Ge", "2h", 0.5, 0.5, 0.2336], ["B", "1b", 0, 0, 0.5]], "relaxed_in": "r²SCAN", "starting_structure": "a calculated one, made by putting other elements into a structure from the Materials Project or the Crystallography Open Database and relaxing it with the learned potential PET-OMat"}, "ground_state": {"method": "r²SCAN", "program": "dft", "energy_above_hull_meV_per_atom": 46, "magnetic_order": "none"}, "notes_on_the_results": {"notes": ["The plasma frequency is 3.60 eV in the ab plane and 3.80 along c, with a root mean square of 3.67. On their own k-mesh, these sums have 0.36 states per eV and atom at the Fermi level.", "The resistivity times λ is 19.8 × 10⁻¹⁶ Ω m² in the ab plane and 18.4 along c, with a harmonic mean of 19.3."]}, "run_times": {"this_property": ["r²SCAN single point with band energies, 5 runs (6 atoms, 490 k-points): from 9 s (bands at 84 k-points) to 21 s (bands at 320 k-points) on 4 vCPUs (AMD EPYC), summing to 75 s.", "r²SCAN single point with band energies, 2 runs (6 atoms, 490 k-points): 7 s (bands at 468 k-points) and 10 s (bands at 1,230 k-points) on 16 vCPUs (AMD EPYC).", "BoltzTraP2, band interpolation and Boltzmann transport, 4 runs (6 atoms): from 4 s (3 bands, 468 irreducible k-points) to 12 s (3 bands, 1,230 irreducible k-points) on 4 vCPUs (AMD EPYC), summing to 26 s.", "Together these used 11 vCPU-minutes."]}}